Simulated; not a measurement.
{"formula": "K2Pd(NO3)4", "space_group": "P2_1/c", "property": "relaxed structure and formation energy", "method": {"name": "r²SCAN", "program": "dft", "known_error": "On oxides and halides in our tests, it missed measured formation enthalpies by 0.07 eV per atom and volumes by 1% on average. Its competing phases and elements may have used any of our builds. Put on one zero, their energies agreed within 0.13 meV per atom in nine of ten, but about one magnetic run in fifty ended in another state."}, "notes": ["A learned potential took the relaxation's first steps, and DFT finished it. No distortion of lower symmetry was looked for, except any that an order of spins or orbitals brings, so the crystal may be unstable against one.", "The hull is built from a list of measured and predicted phases of these elements, in the same method. Most of those were relaxed by a learned potential and then loosely by DFT, which in a few left the potential's cell as it was.", "In our tests the cohesive energies of 22 transition metals missed by 0.4 eV per atom on average, and a compound carries its elements' errors in proportion.", "A label such as K1 counts that element's sites, in the structure's order.", "The formation energy is relative to bcc K, fcc Pd (ferromagnetic in r²SCAN, unlike the real metal; the moments lower that metal by about 10 meV per Pd atom), N₂ molecules and O₂ molecules.", "In our tests on compounds of Rh, Ir, Pd, Pt or Au with oxygen or a halogen, the gap in r²SCAN was typically 30 to 50% narrower than HSE06's, which may itself be too wide."], "values": {"formation_energy_eV_per_atom": -0.724, "energy_above_hull_meV_per_atom": 0, "cohesive_energy_eV_per_atom": 3.83, "band_gap_eV": 2.43, "gap_is_direct": false, "least_direct_gap_eV": 2.45, "density_g_per_cm3": 2.44, "volume_Å3_per_atom": 15.48, "magnetic_order": "none", "dimensions_of_bonding": 3, "is_polar": false, "nearest_neighbours_Å": {"N–O": 1.23, "Pd–O": 2.0, "K–O": 2.75}, "neighbours": {"K1 and K2": "10 O at 2.75 to 3.18 Å", "Pd": "4 O (2 at 2.00, 1 at 2.01 and 1 at 2.02 Å) [PdO₄ square]", "N1, N2, N3 and N4": "3 O at 1.23 to 1.31 Å", "O1, O3, O4, O5, O7, O9, O10 and O11": "1 N at 1.23 Å and 2 K at 2.80 to 3.18 Å", "O2, O6, O8 and O12": "1 N at 1.31 Å, 1 Pd at 2.00 to 2.02 Å (N–O–Pd 117 to 120°) and 1 K at 2.75 to 2.91 Å"}, "shortest_distances_of_other_pairs_Å": {"K–N": 3.28, "K–Pd": 3.57}, "lowest_mixture_of_other_formulas": [{"formula": "KNO3", "space_group": "Pnma", "share_of_atoms": 0.526, "formation_energy_eV_per_atom": -1.059, "structure_is_from": "the Materials Project"}, {"formula": "Pd(NO3)2", "space_group": "P2_1/c", "share_of_atoms": 0.474, "formation_energy_eV_per_atom": -0.309, "structure_is_from": "the Materials Project"}], "energy_above_that_mixture_meV_per_atom": -20}, "measured": ["Measured at an unlisted temperature: a = 7.940 Å, b = 15.469 Å, c = 9.453 Å and β = 91.10° (Elding et al., Inorganica Chimica Acta 114, 71, 1986; COD 1529901). The relaxed volume is 1.3% larger. In the measured cell, the relaxed fractional coordinates put every atom within 0.16 Å of its measured place.", "Measured: volume 15.27 Å³/atom (diffraction)."], "structure": {"cell": {"a": 7.904, "b": 15.42, "c": 9.651, "beta": 90.71}, "sites": [["K", "4e", 0.2324, 0.1608, 0.4883], ["K", "4e", 0.2543, 0.5946, 0.4494], ["Pd", "4e", 0.2631, 0.6228, 0.8165], ["N", "4e", 0.0576, 0.0441, 0.7469], ["N", "4e", 0.0995, 0.7278, 0.199], ["N", "4e", 0.4267, 0.1949, 0.7884], ["N", "4e", 0.4243, 0.0384, 0.2561], ["O", "4e", 0.0182, 0.5206, 0.6493], ["O", "4e", 0.0214, 0.5902, 0.848], ["O", "4e", 0.0462, 0.6528, 0.2035], ["O", "4e", 0.069, 0.7214, 0.6041], ["O", "4e", 0.2064, 0.0274, 0.7238], ["O", "4e", 0.1939, 0.748, 0.8045], ["O", "4e", 0.2795, 0.22, 0.7732], ["O", "4e", 0.3346, 0.0009, 0.3525], ["O", "4e", 0.4473, 0.001, 0.1454], ["O", "4e", 0.4921, 0.7011, 0.603], ["O", "4e", 0.4804, 0.1107, 0.2838], ["O", "4e", 0.4944, 0.1601, 0.6789]], "relaxed_in": "r²SCAN", "before_relaxation": {"source": "a measured one from the Crystallography Open Database", "space_group": "P2_1/c", "cell": {"a": 7.94, "b": 15.469, "c": 9.453, "beta": 91.1}, "sites": [["K", "4e", 0.2234, 0.1604, 0.4856], ["K", "4e", 0.2548, 0.5935, 0.4488], ["Pd", "4e", 0.2701, 0.6202, 0.8275], ["N", "4e", 0.0466, 0.0407, 0.739], ["N", "4e", 0.1029, 0.733, 0.2074], ["N", "4e", 0.4292, 0.1937, 0.7849], ["N", "4e", 0.4321, 0.0381, 0.2633], ["O", "4e", 0.0292, 0.5174, 0.6567], ["O", "4e", 0.0319, 0.5858, 0.8603], ["O", "4e", 0.0503, 0.6589, 0.2104], ["O", "4e", 0.0709, 0.7159, 0.6133], ["O", "4e", 0.1944, 0.0252, 0.7176], ["O", "4e", 0.1979, 0.7439, 0.8158], ["O", "4e", 0.2835, 0.22, 0.7724], ["O", "4e", 0.3443, 0.0022, 0.363], ["O", "4e", 0.4516, 0.0009, 0.1504], ["O", "4e", 0.486, 0.6991, 0.6063], ["O", "4e", 0.4908, 0.1093, 0.2906], ["O", "4e", 0.4905, 0.1595, 0.6712]]}}, "notes_on_the_results": {"notes": ["Through its 4 O, Pd shares corners with 4 N. Through its 3 O, each N shares a corner with 1 Pd. That count leaves out K.", "Another structure of this formula, one from the Materials Project in space group P2_1/c too, lies 5 meV per atom above the crystal, which counts as a tie, and its volume is about 5% smaller.", "The relaxed crystal is itself among the listed phases, one from the Materials Project, and the Materials Project or the COD lists a sample in its space group.", "No moments survive from a start with parallel spins.", "The band gap is indirect, from the zone-boundary point k = (0, 0, 0.5) to the zone-boundary point k = (0.5, 0, 0). The least direct gap lies at a point near k = (0.29, 0.08, −0.39). Here k is in the reciprocal axes of the conventional cell."]}, "run_times": {"relaxation_and_ground_state": ["The learned potential PET-MAD, first guess at the structure, which DFT may not use (76 atoms): 33 s on 4 vCPUs (AMD EPYC).", "r²SCAN single point, 2 runs (76 atoms): 23 s (8 k-points, spin-polarised) and 23 s (36 k-points) on 16 vCPUs (AMD EPYC).", "r²SCAN relaxation (76 atoms, 8 k-points, 8 steps): 30 s on 16 vCPUs (AMD EPYC).", "r²SCAN single point with band energies, 2 runs (76 atoms, 8 k-points): 24 s (bands at 31 k-points) and 81 s (bands at 36 k-points) on 16 vCPUs.", "Together these used 50 vCPU-minutes."]}}